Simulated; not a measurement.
{"formula": "Mn3AlC", "space_group": "Pm-3m", "property": "relaxed structure and formation energy", "method": {"name": "r²SCAN", "program": "dft", "known_error": "On magnetic metals in our tests, it missed measured formation enthalpies by 0.08 eV per atom and volumes by 2% on average."}, "notes": ["A learned potential took the relaxation's first steps, and DFT finished it. No distortion of lower symmetry was looked for, except any that an order of spins or orbitals brings, so the crystal may be unstable against one.", "The hull is built from a list of measured and predicted phases of these elements, in the same method. Most of those were relaxed by a learned potential and then loosely by DFT, which in a few left the potential's cell as it was.", "In our tests the cohesive energies of 22 transition metals missed by 0.4 eV per atom on average, and a compound carries its elements' errors in proportion.", "The states at the Fermi level are averaged over about 0.1 eV.", "Our list of phases has no other structure of this formula, so none was compared.", "A non-collinear magnetic order, of which none was calculated, may be lower.", "r²SCAN can give a metal moments that are too large, or that the real one lacks, and can choose the wrong order."], "caution": "Some of these results are doubtful; see the notes after them.", "structure": {"cell": {"a": 3.957}, "sites": [["Mn", "3c", 0, 0.5, 0.5], ["Al", "1a", 0, 0, 0], ["C", "1b", 0.5, 0.5, 0.5]], "relaxed_in": "r²SCAN", "before_relaxation": {"source": "a calculated one from the Materials Project", "space_group": "Pm-3m", "cell": {"a": 3.961}, "sites": [["Mn", "3c", 0, 0.5, 0.5], ["Al", "1a", 0, 0, 0], ["C", "1b", 0.5, 0.5, 0.5]]}}, "values": {"formation_energy_eV_per_atom": -0.185, "energy_above_hull_meV_per_atom": 0, "cohesive_energy_eV_per_atom": 4.36, "band_gap_eV": 0.0, "states_at_fermi_level_per_eV_per_atom": 0.52, "unenhanced_sommerfeld_coefficient_mJ_per_K2_per_mol_of_atoms": 1.21, "density_g_per_cm3": 5.46, "volume_Å3_per_atom": 12.4, "magnetic_order": "antiferromagnetic", "kind_of_order_is_decided_in_this_method": true, "net_moment_μB_per_formula_unit": 0.0, "dimensions_of_bonding": 3, "is_polar": false, "nearest_neighbours_Å": {"Mn–C": 1.98, "Mn–Al": 2.8}, "neighbours": {"Mn": "2 C at 1.98 Å (180° apart), 8 Mn at 2.80 Å and 4 Al at 2.80 Å", "Al": "12 Mn at 2.80 Å [cuboctahedron]", "C": "6 Mn at 1.98 Å [CMn₆ octahedron]"}, "shortest_distances_of_other_pairs_Å": {"Al–Al": 3.96}, "lowest_mixture_of_other_formulas": [{"formula": "Mn2AlC", "space_group": "P6_3/mmc", "share_of_atoms": 0.533, "formation_energy_eV_per_atom": -0.203, "structure_is_by_analogy": true}, {"formula": "Mn4C", "space_group": "Pm-3m", "share_of_atoms": 0.333, "formation_energy_eV_per_atom": -0.076, "structure_is_from": "our own calculations"}, {"formula": "MnAl", "space_group": "P4/mmm", "share_of_atoms": 0.133, "formation_energy_eV_per_atom": -0.324, "structure_is_from": "the Materials Project"}], "energy_above_that_mixture_meV_per_atom": -8}, "measured": ["The measured net moment is 3.6 μB per formula unit, extrapolated to 0 K, from the saturation magnetisation, on an induction-melted alloy (Butters and Myers, 1955).", "The measured Curie temperature is 288.1 K, on an induction-melted alloy (Butters and Myers, 1955).", "A measured moment includes the orbital part, which a calculation without spin–orbit coupling leaves out.", "Measured: saturation moment per atom 0.75 μB (cubic perovskite)."], "notes_on_the_results": {"notes": ["The formation energy is relative to antiferromagnetic δ-Mn (lower in r²SCAN than its usual form), fcc Al and graphite.", "The relaxed crystal is itself among the listed phases, one from the Materials Project, and the Materials Project or the COD lists a sample in its space group.", "In its magnetic order, a distortion strains the crystal by up to 1.8% and shifts atoms by up to 0.03 Å, which is averaged out in the structure that is given."]}, "run_times": {"relaxation_and_ground_state": ["r²SCAN single point, 11 runs: from 2 s (5 atoms, 686 k-points, light settings) to 1.7 min (10 atoms, 432 k-points, spin-polarised, light settings) on 4 vCPUs, summing to 3.1 min.", "r²SCAN single point (10 atoms, 1,024 k-points, spin-polarised): 27 s on 16 vCPUs (AMD EPYC).", "r²SCAN relaxation (5 atoms, 686 k-points, spin-polarised, 9 steps): 26 s on 4 vCPUs (AMD EPYC).", "r²SCAN relaxation (10 atoms, 294 k-points, spin-polarised, 6 steps): 19 s on 16 vCPUs (AMD EPYC).", "r²SCAN single point with band energies (10 atoms, 1,024 k-points, bands at 186 k-points, spin-polarised): 65 s on 16 vCPUs (AMD EPYC).", "Together these used 44 vCPU-minutes."]}}